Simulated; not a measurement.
{"material": "amorphous Ta₅₈La₄₂ oxide", "nominal_atomic_percent": {"La": 13.64, "O": 67.53, "Ta": 18.83}, "how_its_cells_were_made": "The learned potential PET-MAD-S 1.6 cooled 6 melts of about 98 atoms (starting temperature 4300 to 4500 K) at 95 to 99 K/ps, with its pressure corrected to DFT's, to 45% of their starting temperature, and then to 300 K in a few ps. VASP, in r²SCAN+rVV10 without spin, then relaxed each glass's atoms and volume at 0 K. Springs kept the hot anions from pairing. So fast a quench leaves more disorder than a real glass has, and the composition may really crystallise or unmix.", "cell": "Number 5 of 6. One cell's values scatter about the glass's.", "atoms_in_the_cell": {"La": 13, "O": 67, "Ta": 19}, "structure": {"method": "A learned potential's quench, last relaxed in r²SCAN+rVV10 by our DFT code.", "cubic_cell_side_angstrom": 11.146, "positions_angstrom": {"La": [[8.68, 0.67, 4.02], [4.34, 0.9, 8.23], [8.53, 2.15, 8.47], [5.1, 8.38, 0.28], [0.37, 10.04, 5.87], [10.87, 2.32, 0.26], [6.8, 6.18, 8.12], [9.34, 6.93, 5.36], [2.5, 2.07, 4.39], [2.52, 8.07, 3.51], [9.19, 8.81, 9.63], [2.64, 5.22, 9.55], [3.51, 8.38, 8.04]], "O": [[3.22, 6.98, 5.69], [6.82, 2.3, 3.81], [10.75, 1.15, 4.9], [5.83, 3.05, 1.17], [2.14, 1.34, 8.57], [11.0, 4.61, 0.97], [7.91, 10.81, 8.18], [10.44, 0.64, 2.0], [2.2, 0.68, 2.15], [3.72, 10.49, 10.03], [1.52, 4.51, 7.62], [8.0, 7.78, 3.5], [4.27, 3.27, 8.93], [10.97, 9.27, 0.6], [8.4, 4.85, 0.84], [7.93, 8.12, 7.25], [5.3, 9.95, 7.11], [3.13, 9.74, 5.09], [4.27, 2.93, 3.06], [4.64, 5.76, 3.31], [4.07, 1.03, 5.98], [4.65, 4.93, 0.05], [8.5, 2.39, 5.97], [8.86, 6.5, 9.33], [6.19, 1.46, 9.92], [10.03, 6.01, 3.1], [1.38, 9.09, 9.68], [7.4, 0.69, 1.93], [0.61, 9.67, 3.46], [6.9, 4.02, 9.36], [2.51, 4.59, 1.84], [5.52, 7.73, 9.31], [10.3, 3.17, 7.38], [1.27, 0.32, 10.98], [10.86, 1.35, 9.07], [9.69, 3.81, 9.88], [0.66, 3.48, 3.64], [4.72, 8.37, 2.75], [0.35, 7.65, 5.84], [4.46, 5.63, 7.63], [5.92, 6.65, 5.44], [2.08, 10.3, 7.51], [8.75, 1.03, 10.72], [9.23, 7.25, 0.65], [9.26, 3.39, 3.97], [1.27, 3.43, 9.95], [0.3, 6.55, 10.34], [7.39, 5.25, 3.6], [6.52, 6.9, 1.66], [9.05, 9.89, 5.56], [6.13, 9.09, 4.77], [5.72, 3.91, 5.64], [10.94, 5.01, 5.71], [6.78, 0.21, 5.53], [2.4, 9.38, 1.22], [1.84, 6.88, 7.87], [1.21, 6.91, 1.74], [1.49, 6.08, 4.1], [4.7, 0.36, 3.53], [7.28, 9.66, 10.89], [8.15, 5.08, 6.29], [10.64, 10.09, 8.19], [3.68, 2.06, 0.0], [3.04, 7.33, 10.67], [1.22, 2.36, 6.26], [5.17, 0.14, 1.01], [2.85, 4.43, 5.46]], "Ta": [[7.53, 3.9, 4.95], [1.32, 7.94, 0.13], [5.7, 1.61, 2.54], [1.46, 5.96, 6.2], [1.03, 10.84, 9.02], [0.89, 2.78, 8.18], [7.13, 0.32, 0.07], [10.5, 3.02, 5.42], [0.59, 5.17, 2.7], [4.31, 4.5, 1.96], [3.24, 0.36, 0.45], [5.47, 3.34, 10.31], [4.8, 10.55, 5.23], [9.77, 5.48, 10.68], [7.44, 9.91, 6.64], [6.1, 7.44, 3.68], [8.35, 6.33, 2.02], [4.44, 5.38, 5.8], [0.65, 10.53, 1.81]]}}, "density": {"method": "The volume that VASP's r²SCAN+rVV10 gave after the learned potential's quench.", "known_error": "It was 4% from the measured density (root mean square) in 45 oxide glasses and dense films.", "g_per_cm3": 7.57}, "thermal_conductivity": {"method": "Calculated by the harmonic theory of Allen and Feldman, in r²SCAN+rVV10 without spin, by our plane-wave PAW DFT code. That relaxed the cell's atoms again at its volume, to 0.003 eV/Å, and found its force constants by perturbation theory, at 500 eV and Γ. They were interpolated to 4×4×4 wavevectors, with the long-ranged forces of the Born charges. A mode's diffusivity sums its couplings to the others by the heat flux, and we gave that sum's delta function a Gaussian's standard deviation of 1 meV, which is four spacings of the lower half of the modes. The modes have Bose–Einstein statistics, and the structure is frozen at every temperature. Anharmonicity, the long free paths of sound waves, any electrons' heat and a film's interfaces are left out.", "known_error": "It usually reads low, and it failed its check on films. For about 55 bulk oxide glasses at room temperature, it gave a median 0.8 of the measured value, and 0.65 to 1.1 for eight in ten. About a quarter of those were measured as diffusivities, which we multiplied by our own heat capacities. For 19 oxide and nitride films the median was 0.8 too, but that range was 0.5 to 1.6, and it predicted the changes between one laboratory's films no better than assuming none. In–Zn and In–Ga–Zn oxides read 0.45 to 0.75, and no oxide of Hf or Zr could be checked. Other temperatures are nearly unchecked, and the cold values can be much lower still, as Si₃N₄'s was at 100 K.", "at_300_k_w_per_m_k": 0.721, "along_x_y_and_z_at_300_k_w_per_m_k": [0.724, 0.729, 0.711], "by_temperature_w_per_m_k": {"100 K": 0.38, "150 K": 0.509, "200 K": 0.604, "250 K": 0.672, "300 K": 0.721, "400 K": 0.782, "500 K": 0.817, "600 K": 0.837}}, "dielectric_response": {"method": "Perturbation theory in r²SCAN+rVV10 by our DFT code, on a shifted 2×2×2 mesh, with the ions' part from the harmonic modes at Γ. One soft mode can dominate that part in a cell.", "known_error": "These weren't themselves checked against measurements. In 356 oxide cells both constants were a median 2% above those of a method in VASP, whose static constant erred by about 25% against measured oxides. That one was 1.6 to 1.8 times too high for five of nine films with much La or Zr, and only 0.4 to 0.6 of the four highest measured constants, those of Nb₂O₅, SrTa₂O₆, LaLuO₃ and a bismuth borate.", "electronic_dielectric_constant": 4.38, "static_dielectric_constant": 26.7, "mean_born_charges_e": {"La": 4.39, "O": -2.5, "Ta": 5.82}}, "run_times": ["r²SCAN+rVV10 relaxation, perturbation theory with a field and Allen–Feldman sums in our DFT code (99 atoms): 716 s on 16 vCPUs (AMD EPYC)."]}